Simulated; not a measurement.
{"formula": "C9H9ClO3", "space_group": "P2_1", "property": "relaxed structure and formation energy", "method": {"name": "r²SCAN+rVV10", "program": "dft", "known_error": "On molecular and organic crystals with hydrogen in our tests, none with a Hubbard U, it put 14 formation energies 0.1 eV per atom below their measured enthalpies, and made volumes 5% too small, on average. Its competing phases and elements may have used any of our builds. Put on one zero, their energies agreed within 0.13 meV per atom in nine of ten, but about one magnetic run in fifty ended in another state."}, "notes": ["The hull is built from a list of measured and predicted phases of these elements, in the same method. Most of those were relaxed by a learned potential and then loosely by DFT, which in a few left the potential's cell as it was.", "The formation energy leaves out zero-point energy, which matters with so much hydrogen.", "The cohesive energy is relative to free atoms, and not to free molecules.", "An organic compound can lie far above the hull and still keep, since its bonds change only over high barriers.", "The groups are judged by their atoms' distances, and leave out bonds to metals.", "A label such as C1 counts that element's sites, in the structure's order.", "The formation energy is relative to graphite, H₂ molecules, O₂ molecules and Cl₂ molecules.", "Our list of phases has no other structure of this formula, so none was compared.", "In a crystal of molecules, the gap in r²SCAN+rVV10 was typically 35 to 45% narrower than by G₀W₀ in our tests."], "values": {"formation_energy_eV_per_atom": -0.33, "energy_above_hull_meV_per_atom": 217, "cohesive_energy_eV_per_atom": 4.89, "band_gap_eV": 3.39, "gap_is_direct": false, "least_direct_gap_eV": 3.41, "density_g_per_cm3": 1.55, "volume_Å3_per_atom": 9.78, "magnetic_order": "none", "covalent_groups_of_non_metals_per_formula_unit": {"C9H9ClO3": 1}, "dimensions_of_bonding": 0, "is_polar": true, "nearest_neighbours_Å": {"H–O": 1.01, "C–H": 1.08, "C–O": 1.23, "C–C": 1.38, "C–Cl": 1.74}, "neighbours": {"C1, C5, C6 and C8": "1 H at 1.08 Å and 2 C at 1.38 to 1.39 Å (C–C–C 119 to 120°)", "C2": "1 O at 1.37 Å and 2 C at 1.39 Å", "C3": "2 O at 1.23 and 1.30 Å (123° apart) and 1 C at 1.52 Å", "C4": "1 H at 1.09 Å, 1 O at 1.42 Å and 2 C at 1.52 Å", "C7": "2 C at 1.39 Å (121° apart) and 1 Cl at 1.74 Å", "C9": "3 H at 1.09 Å and 1 C at 1.52 Å", "H1": "1 O at 1.01 Å, facing 1 O at 1.58 Å (O–H···O 166°)", "H2, H3, H4, H5, H6, H7, H8 and H9": "1 C at 1.08 to 1.09 Å", "O1": "1 C at 1.23 Å", "O2": "1 H at 1.01 Å and 1 C at 1.30 Å", "O3": "2 C at 1.37 and 1.42 Å (118° apart)", "Cl": "1 C at 1.74 Å"}, "lowest_mixture_of_other_formulas": [{"formula": "(H3O)Cl·2H2O", "space_group": "Cc", "share_of_atoms": 0.5, "formation_energy_eV_per_atom": -1.036, "structure_is_from": "the Materials Project"}, {"formula": "C", "share_of_atoms": 0.386}, {"formula": "CH4", "space_group": "I-43m", "share_of_atoms": 0.114, "formation_energy_eV_per_atom": -0.258, "structure_is_from": "the Materials Project"}], "energy_above_that_mixture_meV_per_atom": 217}, "measured": ["Measured at 122 K: a = 6.377 Å, b = 6.972 Å, c = 10.514 Å and β = 104.45° (Acta Crystallographica C, 1999; COD 2008544). The relaxed volume is 4.9% smaller. In the measured cell, the relaxed fractional coordinates put every atom but H within 0.10 Å of its measured place, and every H within 0.28 Å. A measured place of H is often rough, above all where it was found with X-rays, which hardly see H and put it too near the atom that it is bonded to.", "Measured: volume 10.29 Å³/atom (122 K, diffraction)."], "structure": {"cell": {"a": 6.169, "b": 6.873, "c": 10.479, "beta": 104.33}, "sites": [["C", "2a", 0.009, 0, 0.0097], ["C", "2a", 0.0218, 0.0444, 0.882], ["C", "2a", 0.0867, 0.4278, 0.4135], ["C", "2a", 0.179, 0.5878, 0.3418], ["C", "2a", 0.195, 0.0194, 0.114], ["C", "2a", 0.2249, 0.1007, 0.858], ["C", "2a", 0.3956, 0.0817, 0.09], ["C", "2a", 0.4128, 0.1204, 0.9631], ["C", "2a", 0.4216, 0.6256, 0.4129], ["H", "2a", 0.0682, 0.1526, 0.432], ["H", "2a", 0.0793, 0.7188, 0.3439], ["H", "2a", 0.1489, 0.452, 0.9739], ["H", "2a", 0.1836, 0.99, 0.2135], ["H", "2a", 0.242, 0.1325, 0.7598], ["H", "2a", 0.4369, 0.6557, 0.5168], ["H", "2a", 0.43, 0.667, 0.0551], ["H", "2a", 0.4826, 0.7514, 0.3683], ["H", "2a", 0.4763, 0.999, 0.5961], ["O", "2a", -0.0057, 0.461, 0.5026], ["O", "2a", 0.1242, 0.2525, 0.3771], ["O", "2a", 0.1766, 0.5335, 0.2112], ["Cl", "2a", 0.3705, 0.6066, 0.7781]], "relaxed_in": "r²SCAN+rVV10", "before_relaxation": {"source": "a measured one from the Crystallography Open Database", "space_group": "P2_1", "cell": {"a": 6.377, "b": 6.972, "c": 10.514, "beta": 104.45}, "sites": [["C", "2a", 0.0111, 0, 0.0085], ["C", "2a", 0.0201, 0.0406, 0.8802], ["C", "2a", 0.0893, 0.4234, 0.4142], ["C", "2a", 0.1827, 0.5793, 0.3434], ["C", "2a", 0.1936, 0.0173, 0.1107], ["C", "2a", 0.2155, 0.0936, 0.8539], ["C", "2a", 0.3875, 0.0741, 0.0842], ["C", "2a", 0.4004, 0.1115, 0.9573], ["C", "2a", 0.4213, 0.6075, 0.4118], ["H", "2a", 0.068, 0.1622, 0.422], ["H", "2a", 0.11, 0.6972, 0.3478], ["H", "2a", 0.12, 0.4562, 0.9784], ["H", "2a", 0.191, 0.9902, 0.2014], ["H", "2a", 0.229, 0.1182, 0.7689], ["H", "2a", 0.445, 0.6332, 0.506], ["H", "2a", 0.471, 0.6462, 0.0601], ["H", "2a", 0.479, 0.7212, 0.369], ["H", "2a", 0.496, 0.9922, 0.598], ["O", "2a", 0.005, 0.4577, 0.5041], ["O", "2a", 0.1162, 0.2492, 0.3747], ["O", "2a", 0.1755, 0.5287, 0.2113], ["Cl", "2a", 0.3824, 0.5971, 0.7858]]}}, "notes_on_the_results": {"notes": ["DFT reaches this structure both by itself and after a learned potential has taken the relaxation's first steps. No distortion of lower symmetry was looked for, except any that an order of spins or orbitals brings, so the crystal may be unstable against one.", "The strongest bonds, judged by their lengths, form separate C₉H₉O₃Cl groups, and the shortest contact between those is H–O at 1.58 Å. Between atoms other than H it is O–O at 2.57 Å.", "No moments survive from a start with parallel spins.", "The band gap is indirect, from Γ to the zone-boundary point k = (0, 0, 0.5). The least direct gap lies at Γ. Here k is in the reciprocal axes of the conventional cell."]}, "run_times": {"relaxation_and_ground_state": ["The learned potential PET-MAD, first guess at the structure, which DFT may not use (44 atoms): 30 s on 4 vCPUs (AMD EPYC).", "r²SCAN+rVV10 single point, 2 runs (44 atoms, 24 k-points, spin-polarised): 12 to 13 s each on 16 vCPUs (AMD EPYC).", "r²SCAN+rVV10 relaxation, 5 runs (44 atoms): from 10 s (24 k-points, 2 steps) to 39 s (24 k-points, 16 steps) on 16 vCPUs (AMD EPYC), summing to 1.8 min.", "r²SCAN+rVV10 single point with band energies, 2 runs (44 atoms, 24 k-points): 17 s (bands at 23 k-points) and 27 s (bands at 76 k-points) on 16 vCPUs (AMD EPYC).", "Together these used 50 vCPU-minutes."]}}